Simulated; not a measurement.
{"formula": "Bi2NiAlO6", "space_group": "R3", "property": "magnetic ground state among collinear orders", "method": {"name": "r²SCAN+U (U = 2.4 eV on Ni)", "program": "dft", "known_error": "On oxides and halides with a U in our tests, it told rightly whether a magnet has a net moment or is an antiferromagnet in 158 of 184, missed measured ordered moments by 0.3 μB on average, and gave an order to 10 of 11 that really have none. Its competing phases and elements may have used one too. Put on one zero, their energies agreed within 0.13 meV per atom in nine of ten, but about one magnetic run in fifty ended in another state."}, "notes": ["The moments are spins alone, and a site's is that within a sphere whose radius is about 0.4 of its atom's shortest bond.", "A label such as Bi2 counts that element's sites, in the structure's order.", "The values with spin–orbit coupling rest on a further run, with no atom moved and the spins started along c. All the others leave it out.", "In our tests on oxides of divalent Mn or Ni, the gap in r²SCAN with a U was mostly too narrow, by up to 1.8 eV."], "caution": "Some of these results are doubtful; see the notes after them.", "values": {"magnetic_order": "antiferromagnetic", "kind_of_order_is_decided_in_this_method": false, "net_moment_μB_per_formula_unit": 0.0, "site_moments_μB": {"Bi2": [0.08, -0.08], "Ni": [1.7, -1.7], "O1": [0.08, -0.08], "O2": [0.2, -0.2, 0.16, -0.16]}, "with_spin_orbit": {"sizes_of_spin_moments_μB": {"Ni": 1.7, "O": {"from": 0.08, "to": 0.21}}}, "without_it_on_the_same_k_points": {"sizes_of_spin_moments_μB": {"Ni": 1.7, "O": {"from": 0.08, "to": 0.2}}}, "list_of_orders": [{"order": "the ground state's order (spins opposed in 2/3 of the Ni–Ni pairs at 5.44 Å and 1/3 at 5.57 Å)", "energy_meV_per_magnetic_atom": -33}, {"order": "spins opposed in 2/3 of the Ni–Ni pairs at 5.44 Å and 2/3 at 5.57 Å", "energy_meV_per_magnetic_atom": -21}, {"order": "spins opposed in none of the Ni–Ni pairs at 5.44 Å and all at 5.57 Å", "energy_meV_per_magnetic_atom": -9.4}, {"order": "parallel spins", "energy_meV_per_magnetic_atom": 0}]}, "structure": {"cell": {"a": 5.437, "c": 13.772}, "sites": [["Bi", "3a", 0, 0, 0], ["Bi", "3a", 0, 0, 0.5083], ["Al", "3a", 0, 0, 0.2238], ["Ni", "3a", 0, 0, 0.7253], ["O", "9b", 0.0991, 0.3367, 0.2909], ["O", "9b", 0.0914, 0.7271, 0.797]], "relaxed_in": "r²SCAN+U (U = 2.4 eV on Ni)", "starting_structure": "a guess, made by putting other elements into a known structure and scaling its cell"}, "ground_state": {"method": "r²SCAN+U", "program": "dft", "energy_above_hull_meV_per_atom": 89}, "notes_on_the_results": {"notes": ["By their coarse meshes of k-points, the list's energies can be several meV off.", "The magnetic order is undecided, since the states that were compared may fill their orbitals differently. The values are for the one that ends lowest. Spins are opposed in 2/3 of the Ni–Ni pairs at 5.44 Å and in 1/3 at 5.56 Å. The spins form alternating (101) layers, 4.5 Å apart.", "This is the lowest state found from five collinear starts. The list's distances and energies, per Ni, are from rougher runs with fewer k-points, on the structure relaxed from parallel spins. With the two compared states relaxed and with the full k-points, this state lies 34 meV per Ni below parallel spins. The list leaves out the state without moments, which lies at +1782. In the list, the state at 0 is a metal.", "This order drops a symmetry axis through the Ni ions, whose partly filled d level can then take a filling of its orbitals that parallel spins may have missed. So its difference from parallel spins may not be a coupling of the spins, and the order is in doubt.", "The electrons with a U may settle in several states, and this is the lowest that a search found in this cell."]}}